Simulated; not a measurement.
{"formula": "CaMgAu", "space_group": "I4/mmm", "property": "Bader charges", "method": {"name": "r²SCAN, with Bader's analysis of the density", "program": "our DFT code", "known_error": "In our tests on over 100 crystals, our DFT code's and VASP's mean charges of an element differed by 0.01 e in the median, and by about 0.3 e at most, in perchlorates, where our DFT code's match a calculation with all the electrons."}, "notes": ["A Bader charge is not an oxidation state: in a salt it's usually smaller, and in an alloy it also counts how the atoms share the space.", "Our own script averages the atoms' charges, and gives any maximum of the density on a bond between two like atoms of a non-metal or metalloid to those atoms.", "Electrons between the atoms, as in an electride, count as an atom's unless the density has a maximum there.", "The values leave out spin–orbit coupling."], "caution": "The crystal's structure or ground state is in some doubt; see the notes after the results.", "structure": {"cell": {"a": 4.298, "c": 15.502}, "sites": [["Ca", "4e", 0, 0, 0.177], ["Mg", "4c", 0, 0.5, 0], ["Au", "4e", 0, 0, 0.38]], "relaxed_in": "r²SCAN", "starting_structure": "a calculated one from the Alexandria database"}, "values": {"mean_charges_e": {"Ca": 1.38, "Mg": 1.24, "Au": -2.63}, "mean_basin_volumes_Å3": {"Ca": 15.4, "Mg": 9.9, "Au": 46.3}}, "ground_state": {"method": "r²SCAN", "program": "our DFT code", "energy_above_hull_meV_per_atom": 37, "magnetic_order": "none"}, "notes_on_the_results": {"notes": ["The remaining notes are on the crystal's structure and ground state.", "The crystal lies 37 meV per atom above another structure of this formula, one from OQMD in space group Pnma."]}, "run_times": {"this_property": ["Our DFT code, r²SCAN single point with Bader charges (6 atoms, 800 k-points): 26 s on 4 vCPUs (Intel Xeon)."]}}